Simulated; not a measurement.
{"formula": "Zr(SeO3)2", "space_group": "P-3m1", "property": "point defect", "of": {"defect": "O vacancy"}, "method": {"name": "r²SCAN+rVV10 supercell at one k-point, searched from several starting structures in PBEsol, corrected for its size, and set against HSE06's band edges", "program": "VASP 6.6.1, with our DFT code for the band edges and the permittivity, and pydefect 0.10.1 for the correction", "known_error": "Seven anion vacancies' levels were 0.6 eV from measured ones on average; formation energies were 0.5 eV off for Schottky and Frenkel pairs, nearly all in halides, and a like calculation of neutral oxygen vacancies was 0.8 eV off."}, "notes": ["Charges from +2 to 0 were calculated, in a supercell of 54 atoms whose images lie 9.6 Å apart. There, at one mean-value k-point, away from Γ, VASP relaxed four defect structures with PBEsol, and then, with r²SCAN+rVV10, the best at each charge that the defect held. A relaxation stops, often at its first step in the second functional, once it is predicted to gain under 4 meV more in the first or 8 meV in the second, and that gain is counted. One that runs out of steps may have up to 50 meV left. The size correction (after Kumagai and Oba) uses a static permittivity of 6.2 to 15.6 by axis.", "The remaining notes are on the crystal's structure and ground state.", "The gap in r²SCAN+rVV10 is typically 20 to 30% too narrow, by our tests."], "caution": "Some of these results are doubtful; see the notes after them.", "values": {"stable_charges": null, "transition_levels": null, "formation_energy_with_fermi_level_at_valence_band_top_eV": null, "formation_energy_with_fermi_level_in_mid_gap_eV": null}, "structure": {"cell": {"a": 5.553, "c": 5.243}, "sites": [["Zr", "1a", 0, 0, 0], ["Se", "2d", "1/3", "2/3", 0.3681], ["O", "6i", 0.176, 0.824, 0.2264]], "relaxed_in": "r²SCAN+rVV10", "starting_structure": "a calculated one from the Alexandria database"}, "ground_state": {"method": "r²SCAN+rVV10", "program": "our DFT code", "energy_above_hull_meV_per_atom": 42, "magnetic_order": "none"}, "notes_on_the_results": {"notes": ["The band edges are HSE06's, by our DFT code, 5.4 eV apart. Aligned by the mean electrostatic potential, HSE06's valence-band top lies 0.59 eV below r²SCAN+rVV10's, and its conduction-band bottom 0.39 eV above r²SCAN+rVV10's, whose gap is 4.42 eV with the supercell's settings. Unless it is said below, a deep level stays put while those edges move, so its depth changes by that edge's shift.", "The defect's levels aren't settled, since at a charge of +2 and 0 the whole cell rearranged. Started from the same rearrangement, the perfect supercell falls by 0.71 eV in PBEsol, so at the search's rough settings the crystal itself isn't stable.", "These further numbers aren't settled. States at a charge of +2 and 0 aren't counted, since the whole cell rearranged. If they are counted, then by r²SCAN+rVV10's own states, at +2 and 0, (+2/0) lies 2.49 eV above the valence-band top. A rearranged cell's energy may include the 0.71 eV that the perfect supercell gains too. The formation energy in mid-gap is then 1.51 eV, under the conditions of growth that favour the defect most.", "The remaining notes are on the crystal's structure and ground state.", "The crystal lies 42 meV per atom above another structure of this formula, one built by analogy with a form of TiSe₂O₆, in space group P2_1/c."]}, "run_times": {"this_property": ["Our DFT code, r²SCAN single point, 2 runs (9 atoms): 6 s (80 k-points) and 8 s (336 k-points) on 4 vCPUs (AMD EPYC).", "Our DFT code, r²SCAN single point with band energies, 2 runs (9 atoms, 80 k-points): 6 s (bands at 6 k-points) and 11 s (bands at 75 k-points) on 4 vCPUs (AMD EPYC).", "Our DFT code, HSE06 single point with band energies (9 atoms, 48 k-points, bands at 3 k-points): 24 s on 16 vCPUs (AMD EPYC).", "Our DFT code, r²SCAN single point with band energies (9 atoms, 144 k-points, bands at 4 k-points): 11 s on 4 vCPUs (Intel Xeon).", "Our DFT code, r²SCAN DFPT Γ-point phonons, permittivity and Born charges with their ground state (9 atoms, 80 k-points, further k-points of its own for the field's response): 15 s on 16 vCPUs (AMD EPYC).", "pydefect, finite-size charge corrections, 2 runs: 2 to 3 s each on 4 vCPUs (AMD EPYC).", "Its runs, timed or not, include those on the perfect crystal, and any on an element, but not those behind its hull of competing phases."]}}